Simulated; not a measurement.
{"formula": "Ba2TiGe2O8", "space_group": "P4bm", "property": "a calculation that gave no result", "of": {"calculation": "a switching path"}, "method": {"name": "a switching path, for the crystal as relaxed in r²SCAN", "program": "The DFT code for the ground state"}, "notes": ["The remaining notes are on the crystal's structure and ground state.", "A measured crystal that otherwise matches it is reported with a distortion to a lower symmetry, which the calculated one lacks.", "In a wide-gap oxide of Ti, V, Nb, Ta, Mo or W, the gap in r²SCAN is typically 0 to 15% below the measured edge of absorption, by our tests."], "structure": {"cell": {"a": 8.762, "c": 5.366}, "sites": [["Ba", "4c", 0.172, 0.672, 0], ["Ti", "2a", 0, 0, 0.4425], ["Ge", "4c", 0.3681, 0.8681, 0.4784], ["O", "2a", 0, 0, 0.7568], ["O", "2b", 0.5, 0, 0.3416], ["O", "4c", 0.3729, 0.8729, 0.7971], ["O", "8d", 0.0807, 0.1985, 0.3297]], "relaxed_in": "r²SCAN", "starting_structure": "a calculated one from the Materials Project"}, "ground_state": {"method": "r²SCAN", "program": "dft", "energy_above_hull_meV_per_atom": 9, "magnetic_order": "none"}, "notes_on_the_results": {"notes": ["The polarisation would be the change from a reference, a non-polar structure halfway to the reversed crystal, and each near one that DFT was given couldn't be relaxed, or changed too far as it relaxed. The search went on to far references, which take a large shear, or a shift of over 1.2 Å for some atom or 0.56 Å as a root mean square. Their paths' values are printed only for comparison, since a real crystal may well not switch by so long a route. A far one, in space group P2_1/c, lies 57.8 meV per atom above the crystal. Its unrelaxed path's barrier is 393 meV per atom, and it carries 9.7 μC/cm². A far one, in space group P2/c, lies 139 meV per atom above the crystal. Its unrelaxed path's barrier is 422 meV per atom, and it carries 9.7 μC/cm². Of three far references that were found, DFT was given only the two that a learned potential, PET-OMat, chose after relaxing each itself. No value here is the potential's."]}, "run_times": {"this_calculation": ["r²SCAN relaxation, 2 runs (26 atoms, 24 k-points): 22 s (2 steps) and 47 s (10 steps) on 4 vCPUs (AMD EPYC).", "r²SCAN relaxation, 4 runs (26 atoms, 24 k-points): from 7 s (2 steps) to 26 s (13 steps) on 16 vCPUs (AMD EPYC), summing to 68 s.", "r²SCAN single point (26 atoms, 108 k-points): 29 s on 4 vCPUs (AMD EPYC).", "r²SCAN single point, 2 runs (26 atoms): 14 s (112 k-points) and 15 s (96 k-points) on 16 vCPUs (AMD EPYC).", "The learned potential PET-OMat, screening of polarisation-switching paths (26 atoms, 3 paths): 27 s on 4 vCPUs (Intel Xeon).", "r²SCAN single point with band energies, 4 runs (26 atoms, 24 k-points): from 10 s (bands at 22 k-points) to 18 s (bands at 69 k-points) on 16 vCPUs (AMD EPYC), summing to 53 s.", "r²SCAN single point with band energies (26 atoms, 24 k-points, bands at 10 k-points): 21 s on 4 vCPUs (AMD EPYC).", "r²SCAN single point with Berry-phase polarisation, 20 runs (26 atoms, 80 k-points): 53 s to 3.0 min each on 16 vCPUs, summing to 25 min.", "r²SCAN single point with Berry-phase polarisation (26 atoms, 80 k-points): 1.9 min on 4 vCPUs (AMD EPYC).", "Together these used 7.5 vCPU-hours."]}}